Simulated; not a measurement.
{"formula": "BaMg2Zr2O7", "space_group": "I4/mmm", "property": "relaxed structure and formation energy", "method": {"name": "r²SCAN", "program": "dft", "known_error": "On oxides and halides in our tests, it missed measured formation enthalpies by 0.07 eV per atom and volumes by 1% on average. Its competing phases and elements may have used one too. Put on one zero, their energies agreed within 0.13 meV per atom in nine of ten, but about one magnetic run in fifty ended in another state."}, "notes": ["A learned potential took the relaxation's first steps, and DFT finished it. No distortion of lower symmetry was looked for, except any that an order of spins or orbitals brings, so the crystal may be unstable against one.", "The hull is built from a list of measured and predicted phases of these elements, in the same method. Most of those were relaxed by a learned potential and then loosely by DFT, which in a few left the potential's cell as it was.", "In our tests the cohesive energies of 22 transition metals missed by 0.4 eV per atom on average, and a compound carries its elements' errors in proportion.", "A label such as O1 counts that element's sites, in the structure's order.", "The formation energy is relative to bcc Ba, hcp Mg, ω-Zr (lower in r²SCAN than its usual form) and O₂ molecules.", "Our list of phases has no other structure of this formula, so none was compared.", "The gap in r²SCAN is typically 20 to 30% too narrow, by our tests."], "values": {"formation_energy_eV_per_atom": -3.357, "energy_above_hull_meV_per_atom": 68, "cohesive_energy_eV_per_atom": 6.42, "band_gap_eV": 3.69, "gap_is_direct": false, "least_direct_gap_eV": 4.2, "density_g_per_cm3": 5.17, "volume_Å3_per_atom": 12.86, "magnetic_order": "none", "dimensions_of_bonding": 3, "is_polar": false, "nearest_neighbours_Å": {"Zr–O": 2.08, "Mg–O": 2.11, "Ba–O": 2.96}, "neighbours": {"Ba": "12 O (4 at 2.96 and 8 at 3.01 Å) [BaO₁₂ cuboctahedron]", "Mg": "6 O (4 at 2.11 and 2 at 2.24 Å) [MgO₆ octahedron, angles 84 to 96°]", "Zr": "6 O (1 at 2.08, 4 at 2.10 and 1 at 2.11 Å) [ZrO₆ octahedron]", "O1": "2 Zr at 2.08 Å (180° apart) and 4 Ba at 2.96 Å", "O2": "1 Zr at 2.11 Å and 4 Mg at 2.11 Å", "O3": "2 Zr at 2.10 Å, 1 Mg at 2.24 Å and 2 Ba at 3.01 Å"}, "shortest_distances_of_other_pairs_Å": {"Mg–Mg": 2.96, "Mg–Zr": 3.13, "Ba–Zr": 3.62}, "lowest_mixture_of_other_formulas": [{"formula": "BaZrO3", "space_group": "Pm-3m", "share_of_atoms": 0.417, "formation_energy_eV_per_atom": -3.596, "structure_is_from": "the Materials Project"}, {"formula": "MgO", "space_group": "Fm-3m", "share_of_atoms": 0.333, "formation_energy_eV_per_atom": -2.973, "structure_is_from": "the Materials Project"}, {"formula": "ZrO2", "space_group": "P2_1/c", "share_of_atoms": 0.25, "formation_energy_eV_per_atom": -3.742, "structure_is_from": "the Materials Project"}], "energy_above_that_mixture_meV_per_atom": 68}, "structure": {"cell": {"a": 4.188, "c": 17.601}, "sites": [["Ba", "2a", 0, 0, 0], ["Mg", "4d", 0, 0.5, 0.25], ["Zr", "4e", 0, 0, 0.382], ["O", "2b", 0, 0, 0.5], ["O", "4e", 0, 0, 0.2624], ["O", "8g", 0, 0.5, 0.1228]], "relaxed_in": "r²SCAN", "before_relaxation": {"source": "a calculated one from the Alexandria database", "space_group": "I4/mmm", "cell": {"a": 4.236, "c": 17.831}, "sites": [["Ba", "2a", 0, 0, 0], ["Mg", "4d", 0, 0.5, 0.25], ["Zr", "4e", 0, 0, 0.3821], ["O", "2b", 0, 0, 0.5], ["O", "4e", 0, 0, 0.2624], ["O", "8g", 0, 0.5, 0.1226]]}}, "notes_on_the_results": {"notes": ["Through its 12 O, Ba shares faces with 4 Ba and 8 Zr, and corners with 4 Ba and 8 Mg. Through its 6 O, Mg shares edges with 4 Mg and 4 Zr, and corners with 4 Ba and 4 Mg (Mg–O–Mg 168°). Through its 6 O, Zr shares faces with 4 Ba, edges with 4 Mg, and corners with 5 Zr (Zr–O–Zr 175 to 180°).", "No moments survive from a start with parallel spins.", "The band gap is indirect, from the zone-boundary point k = (0.5, 0.5, 0) to Γ. The least direct gap lies at Γ. Here k is in the reciprocal axes of the conventional cell."]}, "run_times": {"relaxation_and_ground_state": ["The learned potential PET-MAD, first guess at the structure, which DFT may not use (12 atoms): 10 s on 4 vCPUs (AMD EPYC).", "r²SCAN single point, 2 runs (12 atoms): 9 s (64 k-points, spin-polarised) and 10 s (243 k-points) on 4 vCPUs (AMD EPYC).", "r²SCAN relaxation (12 atoms, 64 k-points, 4 steps): 11 s on 4 vCPUs (AMD EPYC).", "r²SCAN single point with band energies, 2 runs (12 atoms, 64 k-points): 7 s (bands at 7 k-points) and 14 s (bands at 55 k-points) on 4 vCPUs (AMD EPYC).", "Together these used 4.1 vCPU-minutes."]}}